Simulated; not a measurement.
{"formula": "AgZn6Ga12", "space_group": "R-3", "property": "orbital make-up of the electronic states", "method": {"name": "r²SCAN, with Löwdin's projections of the states", "program": "our DFT code", "known_error": "In our tests on 61 crystals, our DFT code and VASP agreed within 0.05 eV on a centre and 1 point on a share nine times in ten, but another choice of orbitals often changes a share by 10 to 60% of itself, and typically moves a centre by 0.1 eV, or by 0.3 for an early metal's d and 0.7 for a metal's p."}, "notes": ["Our DFT code projects the states on free atoms' orbitals, made orthogonal by Löwdin's method, and our own script averages over energy, so counts and shares are approximate.", "A shell's centre is the mean energy of the middle 80% of its filled states, over all its element's atoms, and its marks are the means around their 10% and 90% points. Its count includes its share of the bonds, so a formally empty shell has one too.", "In our tests against measurement (in arXiv:1505.05245 and arXiv:2007.11150), r²SCAN put the d states of Zn and Cd 1.6 to 3.2 eV too high.", "Energies are from the Fermi level, and states are counted down to −12 eV, or −17 for Zn 3d, Ga 4s and Ga 4p. A shell may have gaps between its marks, so its centre is a mean and needn't be a level. Weight in a distant band can pull a mark far out, and the centre too.", "Densities of states are of both spins, and are converged to about 5%, except beside narrow peaks and in dips. Those at the Fermi level are averaged over about 0.1 eV, so beside a steep edge they take in its tail.", "The rest of the states lies in shells that aren't named, such as most elements' outer s, or in no orbital, as between the atoms. Most metals' empty p shells aren't projected on, so their neighbours' counts and shares take in part of that weight."], "structure": {"cell": {"a": 10.783, "c": 9.988}, "sites": [["Ag", "3a", 0, 0, 0], ["Zn", "18f", 0.0317, 0.1553, 0.6916], ["Ga", "18f", 0.0578, 0.2663, 0.4341], ["Ga", "18f", 0.071, 0.4684, 0.5986]], "relaxed_in": "r²SCAN", "starting_structure": "a calculated one from the Alexandria database"}, "values": {"filled_shells": {"Ag 4d": {"electrons_per_atom": 9.7, "centre_eV": -5.54, "lower_mark_eV": -6.5, "upper_mark_eV": -4.4}, "Zn 3d": {"electrons_per_atom": 9.9, "centre_eV": -7.82, "lower_mark_eV": -8.2, "upper_mark_eV": -7.4}, "Ga 4s": {"electrons_per_atom": 1.3, "centre_eV": -6.16, "lower_mark_eV": -10.0, "upper_mark_eV": -1.6}, "Ga 4p": {"electrons_per_atom": 2.3, "centre_eV": -3.87, "lower_mark_eV": -8.7, "upper_mark_eV": -0.7}}, "states_at_the_fermi_level_per_eV_per_atom": 0.28, "mean_states_per_eV_per_atom_in_ranges_from_the_fermi_level": {"−1.5 to 0 eV": 0.33, "−0.3 to 0 eV": 0.3, "0 to 0.3 eV": 0.28, "0 to 1.5 eV": 0.31}, "shares_at_the_fermi_level_percent": {"Ga 4p": 64, "Ga 4s": 18, "Zn 3d": 1, "Ag 4d": 1, "the rest": 16}, "states_at_the_fermi_level_per_eV_per_atom_of_its_element": {"Ag 4d": 0.055, "Zn 3d": 0.012, "Ga 4s": 0.08, "Ga 4p": 0.28}}, "ground_state": {"method": "r²SCAN", "program": "our DFT code", "energy_above_hull_meV_per_atom": 76, "magnetic_order": "none"}, "notes_on_the_results": {"notes": ["Within 1.5 eV of the Fermi level the density of states, per eV and atom and averaged over about 0.1 eV, is highest (0.38) at −1.25 eV. Within 1.5 eV of the Fermi level it is lowest (0.26) at +0.30 eV."]}, "run_times": {"this_property": ["Our DFT code, r²SCAN single point with density of states (19 atoms, 5×5×5 k-mesh, 10×10×10 k-mesh for the density of states): 85 s on 16 vCPUs (Intel Xeon)."]}}